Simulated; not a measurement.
{"formula": "Ca2SiS4", "space_group": "Pnma", "property": "Seebeck coefficient against doping and temperature", "of": {"carriers": "holes"}, "method": {"name": "Boltzmann equation at a constant relaxation time, on r²SCAN's bands with spin–orbit coupling", "program": "The DFT code and BoltzTraP2 26.3.1", "known_error": "In our only tests with gaps over 1 eV in r²SCAN, on three oxides and TiCoSb, whose gaps reach 2.2 eV, it fell short of all 14 measured coefficients, typically by a third. Our checks add no k-points between the lines that a note describes, so a value can occasionally be off by several times what they show, above all where many bands cross near an edge, as in a supercell."}, "notes": ["Each mass is that of one parabolic band with as many holes and the same conductivity or Seebeck coefficient.", "While one sign of carrier conducts, the coefficient depends on how the relaxation time changes with energy, and not on its length. The second set of values has scattering in proportion to the density of states, which in doped crystals missed measurements by more, nearly always falling short, and sometimes had the wrong sign.", "The highest power factor is sought among the dopings of 10¹⁷ to 10²¹ per cm³ that give the coefficient the carriers' own sign, and leave the Fermi level within 0.5 eV of the gap.", "Doping only moves the Fermi level in the static crystal's bands, which is crude at 10²¹ per cm³. Phonon drag and polarons are left out, and whether the crystal can be so doped or so heated isn't calculated.", "The remaining notes are on the crystal's structure and ground state.", "The gap in r²SCAN is typically 20 to 30% too narrow, by our tests."], "caution": "Some of these results are doubtful; see the notes after them.", "structure": {"cell": {"a": 13.585, "b": 8.19, "c": 6.218}, "sites": [["Ca", "4a", 0, 0, 0], ["Ca", "4c", 0.227, 0.25, 0.4828], ["Si", "4c", 0.4067, 0.25, 0.9055], ["S", "4c", 0.0532, 0.25, 0.7223], ["S", "4c", 0.4074, 0.25, 0.2455], ["S", "8d", 0.167, 0.5438, 0.2688]], "relaxed_in": "r²SCAN", "starting_structure": "a calculated one from the Materials Project"}, "values": {"net_doping_per_cm3": [1e+18, 1e+19, 1e+20, 1e+21], "seebeck_coefficient_microvolt_per_K": {"300 K": [609, 410, 214, 51], "600 K": [682, 484, 287, 112], "900 K": [740, 542, 345, 161]}, "seebeck_coefficient_with_scattering_by_density_of_states_microvolt_per_K": {"300 K": [589, 391, 194, 10], "600 K": [645, 446, 248, 51], "900 K": [688, 490, 291, 95]}, "seebeck_coefficient_by_axis_microvolt_per_K": {"a": {"300 K": [582, 384, 190, 173], "600 K": [780, 583, 395, null], "900 K": [null, null, null, null]}, "b": {"300 K": [613, 415, 218, 54], "600 K": [683, 485, 288, 104], "900 K": [729, 531, 333, 142]}, "c": {"300 K": [604, 406, 208, 38], "600 K": [674, 476, 279, 106], "900 K": [741, 543, 346, 169]}}, "conductivity_over_relaxation_time_1e18_per_ohm_m_s": {"300 K": [0.016, 0.16, 1.6, 11], "600 K": [0.012, 0.12, 1.2, 8.9], "900 K": [0.0086, 0.085, 0.83, 6.7]}, "conductivity_over_relaxation_time_by_axis_1e18_per_ohm_m_s": {"a": {"300 K": [0.0011, 0.011, 0.099, 0.67], "600 K": [0.001, 0.01, 0.1, null], "900 K": [null, null, null, null]}, "b": {"300 K": [0.028, 0.27, 2.7, 21], "600 K": [0.021, 0.21, 2.1, 16], "900 K": [0.015, 0.15, 1.4, 11]}, "c": {"300 K": [0.02, 0.2, 2.0, 12], "600 K": [0.014, 0.14, 1.4, 9.7], "900 K": [0.0098, 0.098, 0.96, 7.6]}}, "fermi_level_below_the_valence_band_top_eV": {"300 K": [-0.13, -0.07, 0.0, 0.12], "600 K": [-0.31, -0.19, -0.06, 0.09], "900 K": [-0.52, -0.34, -0.16, 0.04]}, "conductivity_mass_in_electron_masses": {"300 K": [1.7, 1.7, 1.8, 2.5], "600 K": [2.3, 2.3, 2.4, 3.2], "900 K": [3.3, 3.3, 3.4, 4.2]}, "seebeck_mass_in_electron_masses": {"300 K": [2.4, 2.4, 2.3, 1.7], "600 K": [2.2, 2.2, 2.1, 2.1], "900 K": [2.2, 2.2, 2.2, 2.3]}, "highest_power_factor_over_relaxation_time_1e10_W_per_m_K2_s": {"300 K": 7.6, "600 K": 13, "900 K": 18}, "doping_at_that_power_factor_per_cm3": {"300 K": 2e+20, "600 K": 4e+20, "900 K": 8e+20}, "seebeck_coefficient_at_that_power_factor_microvolt_per_K": {"300 K": 175, "600 K": 175, "900 K": 178}, "gap_of_these_bands_eV": 3.54}, "ground_state": {"method": "r²SCAN", "program": "dft", "energy_above_hull_meV_per_atom": 0, "magnetic_order": "none"}, "notes_on_the_results": {"notes": ["The bands have a gap of 3.54 eV, against a gap of 3.54 eV without spin–orbit coupling.", "The sums count the calculated bands' states within 1.2 eV of the band edges, with BoltzTraP2's limit on the Fermi function's argument (fd._FD_XMAX) set to 60. For the second set, our script finds the mean squared velocity at each energy in bins of 0.005 meV, on up to eight randomly shifted k-meshes.", "BoltzTraP2 interpolated the bands from 333 k-points that symmetry leaves distinct, and misses further points near the edges by about 1 meV. The crystal's lattice planes lie up to 13.6 Å apart, so each k-point near a band edge was put on a line of 16 across the zone, at right angles to those planes. As a check, the sums were repeated with lines of half as many, and with a Fourier series that is smoother from one line to the next, each time with other random shifts. That changes the given tables of Seebeck coefficients and conductivities by 5% or less, with a coefficient's size taken as at least 86 μV/K and at most 500. Any that it changes by over 5%, or doesn't give, is null, as is an axis's coefficient wherever its conductivity is. So is any mass or power factor that rests on one, or itself changes by over 10%, or whose best doping isn't settled.", "The values without an axis are for grains of all orientations side by side. It can conduct under 5% as well along a as it does at best, so the coefficient there is of little use.", "The remaining notes are on the crystal's structure and ground state.", "Learned potentials relaxed some other structures of this formula and put them higher, and DFT didn't calculate them, so one may still be lower."]}, "run_times": {"this_property": ["r²SCAN+SOC single point with band energies, 3 runs (28 atoms, 18 k-points): from 30 s (bands at 18 k-points) to 77 s (bands at 50 k-points) on 16 vCPUs (AMD EPYC), summing to 2.8 min.", "r²SCAN+SOC single point with band energies, 2 runs (28 atoms, 18 k-points): 3.6 min (bands at 126 k-points) and 7.8 min (bands at 125 k-points) on 16 vCPUs (Intel Xeon).", "BoltzTraP2, band interpolation and Boltzmann transport, 3 runs (28 atoms, 29 bands): from 16 s (179 irreducible k-points) to 23 s (333 irreducible k-points) on 4 vCPUs (AMD EPYC), summing to 60 s.", "Together these used 3.9 vCPU-hours."]}}